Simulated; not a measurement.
{"formula": "YPaGe2O8", "space_group": "I-4m2", "property": "Bader charges", "method": {"name": "r²SCAN, with Bader's analysis of the density", "program": "our DFT code", "known_error": "In our tests on over 100 crystals, our DFT code's and VASP's mean charges of an element differed by 0.01 e in the median, and by about 0.3 e at most, in perchlorates, where our DFT code's match a calculation with all the electrons."}, "notes": ["A Bader charge is not an oxidation state: in a salt it's usually smaller, and in an alloy it also counts how the atoms share the space.", "Our own script averages the atoms' charges, and gives any maximum of the density on a bond between two like atoms of a non-metal or metalloid to those atoms.", "The values leave out spin–orbit coupling.", "The remaining notes are on the crystal's structure and ground state.", "Few compounds of Pa have been made, so a missing competing phase is likelier than usual.", "Where empty 5f levels set the gap, that in r²SCAN can be far narrower than a hybrid functional's, and we haven't tested it against measurement.", "With spin–orbit coupling a gap in r²SCAN is usually too narrow, so it needn't be nearer the real one than the gap without."], "structure": {"cell": {"a": 7.022, "c": 6.416}, "sites": [["Y", "2a", 0, 0, 0], ["Pa", "2c", 0, 0.5, 0.25], ["Ge", "2b", 0, 0, 0.5], ["Ge", "2d", 0, 0.5, 0.75], ["O", "8i", 0.1881, 0, 0.6792], ["O", "8i", 0.3183, 0, 0.0632]], "relaxed_in": "r²SCAN", "starting_structure": "a calculated one from the Alexandria database"}, "values": {"mean_charges_e": {"Y": 2.32, "Pa": 3.12, "Ge": 2.47, "O": -1.3}, "mean_basin_volumes_Å3": {"Y": 11.8, "Pa": 14.7, "Ge": 8.0, "O": 14.5}}, "ground_state": {"method": "r²SCAN", "program": "our DFT code", "energy_above_hull_meV_per_atom": 23, "magnetic_order": "none"}, "run_times": {"this_property": ["Our DFT code, r²SCAN single point with Bader charges (12 atoms, 256 k-points): 17 s on 4 vCPUs (Intel Xeon)."]}}